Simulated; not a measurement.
{"formula": "Sn", "space_group": "Fd-3m", "property": "the band gap in LAK, TASK, mTASK or HLE17, semilocal stand-ins for a hybrid", "method": {"name": "a meta-GGA made for gaps, starting from the crystal as relaxed in r²SCAN", "program": "VASP 6.6.1", "settings": {"functional": "TASK"}, "run_in": "TASK", "in_general": "Each meta-GGA is self-consistent on the ground state's structure and magnetic order, without spin–orbit coupling. In our tests against measured gaps, mean errors for s–p semiconductors and wide-gap insulators were: TASK +0.1 and −0.5 eV, mTASK +0.4 and +0.5, LAK −0.2 and −2.4, HLE17 −0.3 and −1.7, and r²SCAN −0.6 and −2.5. All were low for oxides with empty d shells, and TASK averaged −0.7 in oxides and fluorides. VASP gives the levels, and our own scripts find the band edges. Any check in GPAW calls Libxc through a wrapper of our own for LAK and HLE17, and makes some of its PAW files afresh."}, "structure": {"origin_choice": 2, "cell": {"a": 6.566}, "sites": [["Sn", "8a", 0.125, 0.125, 0.125]], "relaxed_in": "r²SCAN", "starting_structure": "a measured one from the Crystallography Open Database"}, "values": {"band_gap_in_TASK_in_eV": 0, "excess_of_the_least_direct_gap_over_the_band_gap_in_TASK_in_eV": null}, "notes_on_the_results": {"notes": ["Band gap in TASK, by VASP, on the structure that r²SCAN gave: none, or under 0.05 eV, as the valence and conduction bands touch or nearly do. Both edges are at Γ. The bands cross or nearly do, for instance at Γ.", "Band gap in r²SCAN itself, by our DFT code in the ground state: none, or under 0.05 eV, as the valence and conduction bands touch or nearly do. Both edges are at Γ. The bands cross or nearly do, for instance at Γ."]}, "run_times": {"this_calculation": ["VASP, TASK ground state and band-edge search (2 atoms, 7×7×7 k-mesh): 98 s on 16 vCPUs (AMD EPYC)."]}}